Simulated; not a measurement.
{"formula": "RbFeF4", "space_group": "P4/mmm", "property": "magnetocrystalline anisotropy and orbital moments", "method": {"name": "r²SCAN with spin–orbit coupling, in the projected form, by second variation", "program": "dft", "known_error": "On insulators with first-row d³ or high-spin d⁵ ions in our tests, it missed the measured anisotropy by up to 0.35 meV per magnetic atom. On eight of those in the DFT code, second variation missed by up to 0.13 meV, which was half of that crystal's measured value, and gave the wrong sign for one with a tiny anisotropy. r²SCAN has no unique form for spins that can tilt. On 60 random magnets with small cells, in the DFT code but with older PAW data and coarser k-meshes, the spin–orbit part in its multicollinear form, which we trust less, differed from the projected form's by a median of 21%, and had the other sign for 6. In the projected form, second variation came within 10% of self-consistent runs for 56 of the 58 of those that had both."}, "notes": ["In the calculated order, spins are opposed in all of the Fe–Fe pairs at 3.89 Å and in none at 5.50 Å. The real crystal's pattern can be another.", "The anisotropy is for 0 K, and includes the dipolar energy. We haven't tested the orbital moments against measurements.", "An element's sites are numbered as they come in the structure.", "The remaining notes are on the crystal's structure and ground state.", "A real form can lie above another if it is made at high pressure or temperature. DFT can also misrank two forms, as r²SCAN puts rutile above anatase, and hcp Co above bcc.", "In our tests on five chlorides and bromides, the gap in r²SCAN with a U was up to 1.5 eV too narrow. We have tested no fluoride, whose gap may be several eV too narrow.", "r²SCAN+U can choose the wrong magnetic order, or give one to a crystal that really has none."], "caution": "Some of these results are doubtful; see the notes after them.", "structure": {"cell": {"a": 3.888, "c": 6.427}, "sites": [["Rb", "1a", 0, 0, 0], ["Fe", "1d", 0.5, 0.5, 0.5], ["F", "2e", 0, 0.5, 0.5], ["F", "2h", 0.5, 0.5, 0.2058]], "relaxed_in": "r²SCAN+U (U = 2.5 eV on Fe)", "starting_structure": "a calculated one from the Materials Project"}, "values": {"anisotropy_constant_MJ_per_m3": 0.075, "anisotropy_energy_meV_per_magnetic_atom": 0.045, "easy_axis": "c", "direction_is_clear_of_the_known_error": false, "orbital_moments_μB": {"spins along c": {"Fe": 0.011}, "spins along a": {"Fe": 0.012}}}, "ground_state": {"method": "r²SCAN+U", "program": "dft", "energy_above_hull_meV_per_atom": 18, "magnetic_order": "antiferromagnetic"}, "notes_on_the_results": {"notes": ["Spin–orbit coupling is added to the collinear state by second variation. In r²SCAN the spin moments within atomic spheres are Fe ±3.95, F2 ±0.12 μB. This calculation leaves out the U, so its moments and gap differ from the ground state's. Without spin–orbit coupling, and on a rough k-mesh, the gap is about 2.5 eV.", "The easy axis comes out as c. Spins at right angles to it, along a, cost 0.045 meV per magnetic atom more, so K = 0.075 MJ/m³. K is less than semilocal functionals usually miss by in an insulator, so which direction is easier isn't settled.", "In meV per magnetic atom, the energy along a less that along c is made of −0.012 from spin–orbit coupling in second variation and +0.057 from the dipolar fields between the atoms (without a sample's shape). Half the change in each element's spin–orbit energy is Rb +0.004, Fe +0.029, F −0.042. That splits what two elements cause together equally between them, and would add up to the first part if second order were exact.", "Orbital moments are means over a site's atoms, projected on orthogonalised (Löwdin) atomic orbitals, in second variation, and positive where parallel to the atom's spin.", "The elements' parts nearly cancel, so second variation may be far off a self-consistent result.", "The dipolar part is summed over the spin density of the run without spin–orbit coupling. It leaves out each atom's field on itself, taking an atom to be all the points that lie nearest to it. With touching spheres as the atoms, it would be +0.052 meV per magnetic atom, in place of +0.057.", "In its projected form, r²SCAN sees the spin density only along the direction that is being tested, so a tilt of the spins away from that direction has no exchange field.", "The finest k-mesh has 600 points, with a smearing of 0.05 eV. The directions are compared by their free energies at that smearing. The PAW data and the cutoff, of 627 eV, are the defaults of the DFT code.", "The remaining notes are on the crystal's structure and ground state.", "The crystal lies 18 meV per atom above another structure of this formula, a measured one (COD 1000439) in space group Pbcm."]}, "run_times": {"this_property": ["r²SCAN single point (12 atoms, 75 k-points, spin-polarised): 11 s on 4 vCPUs (Intel Xeon).", "NumPy and SciPy, dipolar sum over the spin density: 8 s on 4 vCPUs (Intel Xeon).", "r²SCAN single point with force-theorem magnetic anisotropy, continued from the converged state (12 atoms, 75 k-points, 600-point k-mesh for the non-self-consistent bands, spin-polarised): 1.8 min on 4 vCPUs (Intel Xeon).", "Together these used 8.4 vCPU-minutes."]}}